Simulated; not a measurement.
{"formula": "MgSe", "space_group": "Fm-3m", "property": "vacancy", "of": {"defect": "Se vacancy", "charge": 0}, "method": {"name": "r²SCAN supercell, relaxed in a fixed cell", "program": "dft", "known_error": "In 25 pure metals the vacancy's energy was 0.3 eV from the measured one on average and up to 1.1 eV off, and five vacancies other than O's in compounds with a gap were 0.2 to 1.1 eV too low; no alloy or metallic compound was checked, and of magnetic compounds only two oxides, whose O vacancies were 0.3 and 0.9 eV too high."}, "notes": ["It is in a supercell of 64 atoms that repeats every 10.9 Å.", "In the compound the chemical potential of Se is at most its element's, and wherever it is lower, the vacancy costs less by as much.", "Only the neutral defect was calculated, though in a crystal with a gap a charged one may cost less.", "The remaining notes are on the crystal's structure and ground state.", "A real form can lie above another if it is made at high pressure or temperature. DFT can also misrank two forms, as r²SCAN puts rutile above anatase, and hcp Co above bcc.", "The gap in r²SCAN is typically 20 to 30% too narrow, by our tests."], "values": {"formation_energy_with_its_atom_put_in_its_element_eV": 4.49, "the_same_with_no_atom_moved_eV": 4.58, "element_as": "trigonal Se (space group P3_121)", "change_of_net_moment_muB": 0.0}, "structure": {"cell": {"a": 5.473}, "sites": [["Mg", "4a", 0, 0, 0], ["Se", "4b", 0.5, 0.5, 0.5]], "relaxed_in": "r²SCAN", "starting_structure": "a measured one from the Crystallography Open Database"}, "ground_state": {"method": "r²SCAN", "program": "dft", "energy_above_hull_meV_per_atom": 11, "magnetic_order": "none"}, "notes_on_the_results": {"notes": ["Relaxing moves the nearest atoms: 6 Mg by 0.10 Å inwards on average.", "The crystal's gap in r²SCAN is 2.47 eV, and the vacancy leaves 2.0 electrons in it, about 1.4 eV above the valence band.", "A learned potential (PET-OMat) gave DFT its first guess. It also pushed the atoms around this vacancy to look for other minima, and the lowest that it reached in that way led DFT to the same energy as another starting structure.", "The remaining notes are on the crystal's structure and ground state.", "The crystal lies 11 meV per atom above another structure of this formula, one from the Materials Project in space group P6_3mc."]}, "run_times": {"this_property": ["The learned potential PET-OMat, relaxations of a supercell with a vacancy (63 atoms, 1 defect position): 27 s on 16 vCPUs (Intel Xeon).", "r²SCAN relaxation in a fixed cell, 3 runs (4 k-points): from 14 s (64 atoms, 3 steps) to 40 s (63 atoms, 9 steps) on 16 vCPUs (AMD EPYC), summing to 73 s.", "r²SCAN single point, 7 runs: from 5 s (2 atoms, 128 k-points) to 2.3 min (63 atoms, 4 k-points, spin-polarised) on 4 vCPUs (AMD EPYC), summing to 8.1 min.", "r²SCAN single point (63 atoms, 3×3×3 k-mesh): 19 s on 16 vCPUs (AMD EPYC).", "Together these used 64 vCPU-minutes.", "Its runs, timed or not, include those on the perfect crystal, but not any shared ones behind its element's energy."]}}